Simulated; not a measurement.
{"formula": "W2SiP", "space_group": "P4mm", "property": "orbital make-up of the electronic states", "method": {"name": "r²SCAN, with Löwdin's projections of the states", "program": "our DFT code", "known_error": "In our tests on 61 crystals, our DFT code and VASP agreed within 0.05 eV on a centre and 1 point on a share nine times in ten, but another choice of orbitals often changes a share by 10 to 60% of itself, and typically moves a centre by 0.1 eV, or by 0.3 for an early metal's d and 0.7 for a metal's p."}, "notes": ["Our DFT code projects the states on free atoms' orbitals, made orthogonal by Löwdin's method, and our own script averages over energy, so counts and shares are approximate.", "A shell's centre is the mean energy of the middle 80% of its filled states, over all its element's atoms, and its marks are the means around their 10% and 90% points. Its count includes its share of the bonds, so a formally empty shell has one too.", "Energies are from the Fermi level, and states are counted down to −17 eV. A shell may have gaps between its marks, so its centre is a mean and needn't be a level. Weight in a distant band can pull a mark far out, and the centre too.", "Densities of states are of both spins, and are converged to about 5%, except beside narrow peaks and in dips. Those at the Fermi level are averaged over about 0.1 eV, so beside a steep edge they take in its tail.", "The rest of the states lies in shells that aren't named, such as most elements' outer s, or in no orbital, as between the atoms. Most metals' empty p shells aren't projected on, so their neighbours' counts and shares take in part of that weight.", "These states are calculated without spin–orbit coupling, which would split W 5d."], "structure": {"cell": {"a": 3.15, "c": 5.599}, "sites": [["W", "1a", 0, 0, 0], ["W", "1b", 0.5, 0.5, 0.3304], ["Si", "1a", 0, 0, 0.537], ["P", "1b", 0.5, 0.5, 0.7965]], "relaxed_in": "r²SCAN", "starting_structure": "a calculated one from the Alexandria database"}, "values": {"filled_shells": {"W 5d": {"electrons_per_atom": 5.2, "centre_eV": -3.3, "lower_mark_eV": -7.4, "upper_mark_eV": -1.0}, "Si 3p": {"electrons_per_atom": 2.7, "centre_eV": -4.74, "lower_mark_eV": -10.7, "upper_mark_eV": -1.8}, "P 3p": {"electrons_per_atom": 3.4, "centre_eV": -5.55, "lower_mark_eV": -9.5, "upper_mark_eV": -2.5}}, "states_at_the_fermi_level_per_eV_per_atom": 0.27, "mean_states_per_eV_per_atom_in_ranges_from_the_fermi_level": {"−1.5 to 0 eV": 0.35, "−0.3 to 0 eV": 0.28, "0 to 0.3 eV": 0.27, "0 to 1.5 eV": 0.38}, "shares_at_the_fermi_level_percent": {"W 5d": 77, "P 3p": 9, "Si 3p": 7, "the rest": 7}, "states_at_the_fermi_level_per_eV_per_atom_of_its_element": {"W 5d": 0.42, "Si 3p": 0.076, "P 3p": 0.096}}, "ground_state": {"method": "r²SCAN", "program": "our DFT code", "energy_above_hull_meV_per_atom": 83, "magnetic_order": "none"}, "notes_on_the_results": {"notes": ["Within 1.5 eV of the Fermi level the density of states, per eV and atom and averaged over about 0.1 eV, is highest (0.59) at +1.35 eV. Within 1.5 eV of the Fermi level it is lowest (0.25) at +0.05 eV."]}, "run_times": {"this_property": ["Our DFT code, r²SCAN single point with density of states (4 atoms, 847 k-points, 5,292-point k-mesh for the density of states): 24 s on 4 vCPUs (AMD EPYC)."]}}